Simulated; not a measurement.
{"material": "amorphous SiO₂/largely crystalline HfO₂ with an oxide layer of Pm, at 3.6×10¹⁴ cations/cm²", "family": "thinner and thicker dipole layers between amorphous silica and largely crystalline hafnia", "design": {"dopant": "Pm", "codopant": null, "share": 50, "cations": 4}, "added_cations_1e14_per_cm2": {"Pm": 3.63}, "method": "Learned potentials made this structure. NEP89 quenched the two films, and PET-MAD relaxed them, and then, with every mass set to 25 u, melted the middle of the stack at 5000 K, held it at 3200 K for 4.5 ps, cooled it to 1400 K in 9 ps and then to 100 K, and relaxed it. r²SCAN in our DFT code at 500 eV (PAW, Γ point, dipole correction) then relaxed it for up to 12 steps, towards 0.12 eV/Å. Atoms tagged 0 stayed where the potentials put them, and those tagged 2 moved as one body. The undoped stacks' and crystalline oxides' values were calculated beforehand in our DFT code, with the same PAW files. A threshold shift is the vacuum step of a blank, which is the same stack with a layer of HfO₂, less this stack's. The learned potential is poor for open 4f shells, so it melted La in place of Pm, and only the DFT relaxation tells the two apart. There Pm is trivalent, with its 4f electrons held in the core, so their levels are left out of the gap. The blank's layer has as many cations as this one. What HSE06 adds to the blank is taken from a blank with eight. No cell was tested for whether bonds still join the silica to the hafnia.", "check_against_measurements": "At this dose the method failed its check. With La, Al and Y, mean shifts from the blank were 0.165 V off, where predicting no shift gives 0.166, though the three came out in the measured order. From the stack with no layer, which wasn't the check's zero, they were 0.05 V off. The measured values were interpolated or scaled from other doses, and the other elements and quantities are unchecked at this one. No measured shift was compared for Pm.", "limits": "There is no silicon channel, gate metal or fixed charge, and the layer was put at the interface by hand. The potentials have no explicit long-range electrostatics. PET-MAD's energies favour large dipoles more than r²SCAN's do, so it probably exaggerates differences between layers. The slab's free faces can set its gap. The melt's height is fixed by an assumed volume for each oxide, which the added thickness mostly repeats.", "note": "This is one small glass. Its step scatters from glass to glass by 0.6 to 1.2 V, depending on the layer, so only the mean of many is a prediction. A state's shares are as our DFT code divides it among the atoms, and another division would give other shares.", "caution": "Some of these results are doubtful; see the notes after them.", "zero_of_the_shifts": "The blank only adds HfO₂ to HfO₂, which should shift nothing, yet its vacuum step lies 0.21 ± 0.05 V from that of the stack with no layer, for an unknown cause. So the zero of these shifts is unsure by about that much, and those from the blank were mostly more negative than the measured ones.", "threshold_shift_of_all_cells_V": {"mean": -0.421, "standard_error": 0.082, "cells": 128, "mean_from_the_stack_with_no_layer": -0.207}, "r2SCAN": {"vacuum_step_hafnia_less_silica_eV": -0.455, "slab_gap_eV": 4.197, "highest_filled_state_shares": {"Si": 0.0, "O": 0.95, "Hf": 0.05, "Pm": 0.0}, "lowest_empty_state_shares": {"Si": 0.0, "O": 0.46, "Hf": 0.51, "Pm": 0.02}, "threshold_shift_V": -0.989, "largest_force_left_eV_per_angstrom": 0.517, "dopants": {"Pm": {"effective_coordination_number": 5.54, "oxygen_bond_angstrom": 2.389, "share_of_its_oxygens_on_Si": 0.22, "share_of_its_oxygens_on_Hf": 0.78}}, "Si_O_Si_bridges": 46, "oxygens_on_one_Si": 4, "O_O_bonds": 0}, "structure_from_the_learned_potentials": {"cell_angstrom": [10.5, 10.5, 28.0], "elements": "Si O O O O O O Si O Si O O Si O Si Si O O O O O O O Si O Si Si Si O Si O O Si O Si O O O Si Si O O O O O O Si Si O O O O O O Si Si O O O O O Si Si O O O O Si O Si O Si Hf O O Hf O O Hf Hf Hf O O Hf O O Hf O O O O O O Hf Hf O O Hf O O O O O O O O Hf O O Hf O O Hf Hf O O Hf O O O O O O Hf O Hf O O O Hf O O O Hf Hf Hf Hf O O O O O Hf Hf O O Pm O O Pm Pm O Pm O", "tags": "1110101010101110100110010101011000111110100101100001110011010011010000012111122211122211212122121112111211122212212212112221211112122121212122221111111111", "positions_angstrom": [[8.181, 3.075, 11.501], [2.434, 10.469, 11.022], [10.478, 5.417, 13.59], [4.388, 4.452, 6.122], [0.395, 8.906, 11.735], [7.135, 4.186, 6.054], [1.696, 2.286, 11.782], [8.097, 5.47, 6.43], [9.448, 2.062, 11.213], [2.338, 1.19, 5.866], [6.208, 1.204, 9.881], [5.652, 2.505, 7.499], [5.528, 7.195, 9.672], [6.93, 6.378, 9.999], [8.935, 4.761, 14.084], [0.326, 8.301, 8.491], [5.788, 8.529, 10.552], [5.387, 7.601, 8.099], [7.51, 8.94, 7.032], [6.182, 10.325, 12.263], [1.848, 5.968, 11.708], [2.685, 3.723, 7.834], [7.8, 0.941, 7.623], [0.404, 2.713, 10.861], [9.202, 10.196, 5.477], [5.894, 1.204, 11.478], [0.176, 9.542, 5.808], [0.321, 5.568, 11.96], [9.549, 5.746, 5.729], [2.966, 1.461, 11.172], [9.725, 6.621, 11.435], [5.148, 8.707, 5.837], [6.307, 1.23, 8.271], [0.181, 9.492, 7.423], [1.871, 8.979, 11.011], [6.885, 2.307, 12.086], [9.548, 8.343, 9.482], [4.184, 6.471, 10.261], [7.365, 5.065, 9.162], [5.132, 10.328, 6.094], [8.533, 4.071, 12.681], [1.743, 5.409, 5.894], [5.978, 4.854, 8.335], [0.125, 4.272, 11.056], [0.517, 6.892, 7.701], [3.37, 1.999, 9.69], [3.38, 6.568, 11.699], [0.481, 6.482, 6.127], [0.49, 7.967, 5.341], [2.345, 2.781, 5.408], [3.814, 0.568, 5.548], [2.988, 8.167, 11.865], [1.633, 8.487, 9.476], [9.173, 3.687, 15.268], [2.765, 4.144, 6.264], [6.256, 7.944, 6.769], [7.786, 3.846, 10.125], [6.156, 7.949, 13.212], [8.501, 5.274, 8.005], [4.371, 1.578, 11.956], [6.557, 0.323, 5.431], [7.849, 10.387, 6.362], [6.607, 8.778, 11.928], [8.214, 8.784, 11.706], [1.267, 0.123, 5.236], [0.831, 2.441, 9.337], [5.297, 0.058, 7.719], [2.272, 2.344, 8.579], [1.971, 1.234, 7.449], [5.749, 4.013, 6.945], [7.004, 6.656, 6.15], [9.556, 8.186, 11.096], [10.095, 2.263, 22.328], [4.336, 3.792, 15.456], [7.361, 4.029, 19.101], [0.753, 5.786, 18.582], [6.832, 0.536, 18.963], [3.698, 4.011, 22.755], [2.255, 7.51, 21.233], [4.846, 5.76, 22.321], [3.388, 4.11, 17.363], [2.088, 7.512, 19.097], [4.798, 4.047, 18.819], [10.094, 5.762, 22.337], [6.095, 5.761, 20.736], [6.137, 0.509, 22.703], [0.661, 2.308, 18.497], [9.283, 2.142, 17.702], [8.946, 7.513, 22.764], [6.916, 8.757, 16.758], [8.949, 0.519, 22.763], [4.313, 9.565, 17.513], [8.947, 4.011, 22.759], [4.844, 9.257, 22.327], [0.604, 9.25, 18.583], [0.845, 9.255, 20.752], [9.172, 9.548, 18.116], [8.648, 4.085, 17.206], [7.394, 5.793, 17.166], [0.888, 4.013, 22.701], [7.346, 7.528, 19.097], [4.473, 1.818, 17.53], [3.777, 7.651, 15.407], [3.373, 9.259, 20.939], [4.65, 5.832, 17.079], [9.634, 8.385, 15.726], [3.454, 7.563, 17.445], [8.625, 2.263, 20.939], [0.889, 0.512, 22.702], [7.511, 7.512, 21.23], [6.614, 0.717, 15.106], [3.697, 7.51, 22.754], [10.096, 9.261, 22.339], [5.999, 5.784, 18.635], [8.624, 9.264, 20.952], [3.369, 5.76, 20.938], [2.728, 0.466, 17.034], [0.852, 2.261, 20.746], [2.08, 4.049, 19.068], [6.819, 2.872, 16.814], [0.843, 5.765, 20.75], [3.376, 2.259, 20.945], [6.138, 4.017, 22.702], [6.097, 2.433, 18.673], [3.698, 0.508, 22.758], [6.068, 9.153, 18.568], [1.986, 0.498, 19.113], [3.739, 0.685, 15.278], [2.119, 5.813, 17.014], [7.512, 0.513, 21.235], [4.86, 7.505, 18.915], [8.623, 5.763, 20.949], [6.137, 7.507, 22.698], [8.63, 7.538, 17.309], [7.508, 4.013, 21.23], [5.253, 2.047, 15.669], [4.844, 2.26, 22.334], [10.094, 7.426, 18.767], [6.098, 2.267, 20.751], [0.631, 0.481, 17.159], [0.888, 7.512, 22.711], [6.098, 9.256, 20.745], [2.26, 4.01, 21.229], [2.261, 0.509, 21.231], [1.843, 8.86, 16.924], [10.107, 4.143, 18.664], [0.863, 7.162, 15.257], [9.962, 5.895, 16.79], [7.834, 5.84, 14.435], [5.489, 5.866, 14.693], [5.266, 9.361, 14.851], [2.047, 2.531, 17.018], [8.789, 0.366, 16.343], [4.166, 5.891, 12.882]]}, "structure_after_r2SCAN": {"cell_angstrom": [10.5, 10.5, 28.0], "elements": "Si O O O O O O Si O Si O O Si O Si Si O O O O O O O Si O Si Si Si O Si O O Si O Si O O O Si Si O O O O O O Si Si O O O O O O Si Si O O O O O Si Si O O O O Si O Si O Si Hf O O Hf O O Hf Hf Hf O O Hf O O Hf O O O O O O Hf Hf O O Hf O O O O O O O O Hf O O Hf O O Hf Hf O O Hf O O O O O O Hf O Hf O O O Hf O O O Hf Hf Hf Hf O O O O O Hf Hf O O Pm O O Pm Pm O Pm O", "tags": "1110101010101110100110010101011000111110100101100001110011010011010000012111122211122211212122121112111211122212212212112221211112122121212122221111111111", "positions_angstrom": [[8.277, 3.242, 11.581], [2.534, 10.575, 10.928], [10.795, 5.705, 13.364], [4.388, 4.452, 6.122], [0.406, 9.155, 11.624], [7.135, 4.186, 6.054], [1.791, 2.381, 11.777], [8.097, 5.47, 6.43], [9.52, 2.197, 11.327], [2.338, 1.19, 5.866], [6.281, 1.292, 9.886], [5.652, 2.505, 7.499], [5.633, 7.315, 9.686], [7.007, 6.458, 9.953], [9.329, 5.1, 13.971], [0.326, 8.301, 8.491], [5.94, 8.726, 10.415], [5.387, 7.601, 8.099], [7.51, 8.94, 7.032], [6.339, 10.466, 12.255], [2.025, 6.024, 11.342], [2.685, 3.723, 7.834], [7.8, 0.941, 7.623], [0.474, 2.794, 10.884], [9.202, 10.196, 5.477], [5.991, 1.344, 11.49], [0.176, 9.542, 5.808], [0.512, 5.728, 11.752], [9.549, 5.746, 5.729], [3.055, 1.563, 11.141], [9.895, 6.762, 11.234], [5.148, 8.707, 5.837], [6.307, 1.23, 8.271], [0.181, 9.492, 7.423], [1.886, 9.125, 10.947], [6.964, 2.457, 12.146], [9.521, 8.46, 9.412], [4.411, 6.613, 10.489], [7.371, 5.097, 9.164], [5.132, 10.328, 6.094], [8.613, 4.3, 12.718], [1.743, 5.409, 5.894], [5.978, 4.854, 8.335], [0.205, 4.368, 10.972], [0.517, 6.892, 7.701], [3.428, 2.083, 9.65], [3.404, 6.74, 11.769], [0.481, 6.482, 6.127], [0.49, 7.967, 5.341], [2.345, 2.781, 5.408], [3.814, 0.568, 5.548], [2.92, 8.304, 11.878], [1.649, 8.532, 9.444], [9.841, 4.031, 15.037], [2.765, 4.144, 6.264], [6.256, 7.944, 6.769], [7.823, 3.936, 10.177], [6.33, 8.016, 13.042], [8.501, 5.274, 8.005], [4.459, 1.698, 11.914], [6.557, 0.323, 5.431], [7.849, 10.387, 6.362], [6.712, 8.936, 11.819], [8.322, 8.95, 11.667], [1.267, 0.123, 5.236], [0.849, 2.417, 9.363], [5.297, 0.058, 7.719], [2.272, 2.344, 8.579], [1.971, 1.234, 7.449], [5.749, 4.013, 6.945], [7.004, 6.656, 6.15], [9.626, 8.335, 11.023], [11.348, 2.415, 22.114], [5.444, 3.896, 15.204], [8.577, 4.14, 18.883], [1.966, 5.9, 18.36], [8.053, 0.69, 18.749], [4.951, 4.164, 22.54], [3.508, 7.663, 21.019], [6.099, 5.912, 22.107], [4.606, 4.215, 17.177], [3.316, 7.639, 18.898], [6.007, 4.212, 18.627], [11.347, 5.915, 22.122], [7.348, 5.913, 20.522], [7.39, 0.662, 22.488], [1.864, 2.429, 18.246], [10.527, 2.272, 17.323], [10.199, 7.666, 22.549], [8.188, 8.966, 16.561], [10.202, 0.671, 22.548], [5.58, 9.695, 17.287], [10.2, 4.163, 22.544], [6.097, 9.41, 22.112], [1.829, 9.394, 18.386], [2.098, 9.408, 20.537], [10.386, 9.681, 17.963], [9.796, 4.195, 17.028], [8.684, 5.965, 17.042], [2.142, 4.166, 22.487], [8.588, 7.699, 18.888], [5.658, 1.986, 17.29], [4.888, 7.837, 15.292], [4.626, 9.411, 20.725], [5.871, 5.968, 16.836], [10.881, 8.563, 15.532], [4.668, 7.695, 17.312], [9.878, 2.416, 20.725], [2.142, 0.665, 22.487], [8.764, 7.665, 21.015], [7.889, 0.841, 14.952], [4.95, 7.663, 22.539], [11.349, 9.414, 22.124], [7.233, 5.933, 18.413], [9.877, 9.417, 20.738], [4.622, 5.913, 20.723], [3.951, 0.595, 16.814], [2.105, 2.414, 20.531], [3.308, 4.182, 18.841], [7.956, 3.03, 16.645], [2.096, 5.918, 20.535], [4.629, 2.412, 20.73], [7.391, 4.17, 22.487], [7.256, 2.566, 18.475], [4.951, 0.661, 22.543], [7.331, 9.301, 18.389], [3.25, 0.64, 18.882], [5.043, 0.758, 15.084], [3.359, 5.937, 16.796], [8.765, 0.666, 21.02], [6.111, 7.646, 18.722], [9.876, 5.916, 20.734], [7.39, 7.659, 22.483], [9.898, 7.68, 17.096], [8.762, 4.166, 21.015], [6.507, 2.2, 15.418], [6.097, 2.413, 22.119], [11.338, 7.556, 18.56], [7.351, 2.419, 20.537], [1.846, 0.589, 16.963], [2.141, 7.665, 22.497], [7.351, 9.409, 20.53], [3.513, 4.163, 21.014], [3.514, 0.662, 21.016], [3.061, 8.976, 16.74], [11.327, 4.253, 18.438], [2.155, 7.24, 15.095], [11.242, 6.042, 16.555], [8.24, 6.185, 14.372], [5.944, 6.048, 14.396], [6.539, 9.464, 14.908], [3.247, 2.649, 16.789], [10.005, 0.374, 16.15], [3.866, 6.235, 13.187]]}, "notes_on_the_results": {"known_limit": "Where our DFT code holds a lanthanide's 4f shell in the core, it uses pslibrary's PAW files with an added f projector. That projector was set by agreement with VASP, so a repeat in VASP isn't wholly independent. "}, "run_times": ["melt and quench of 2 cells with the learned potential PET-MAD, 64 runs (154 atoms): 2,827 to 5,290 s each on 4 vCPUs (AMD EPYC).", "r²SCAN relaxation in our DFT code, 128 runs (154 atoms): 116 to 854 s each on 16 vCPUs (AMD EPYC, Intel Xeon).", "HSE06 single point in our DFT code, 4 runs (154 atoms): 492 to 603 s each on 16 vCPUs (AMD EPYC)."]}